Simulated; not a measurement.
{"formula": "Na2MgThTe4", "space_group": "P2/m", "property": "effective masses", "method": {"name": "r²SCAN+rVV10 without spin–orbit coupling or phonons, as the bare bands' conductivity masses, averaged over each edge's carriers at 300 K", "program": "The DFT code and BoltzTraP2 26.3.1", "known_error": "We have no test on the bands of thorium, whose masses depend strongly on the functional."}, "notes": ["A carrier's mass is the harmonic mean over directions.", "The distance to the next band is the least at one k-point, among the states within 0.1 eV of the edge.", "In reality an actinide's 5f bands are much changed by spin–orbit coupling and by correlation, which are left out, so the figures for any edge that is made of them are only a rough guide.", "The remaining notes are on the crystal's structure and ground state.", "The gap in r²SCAN+rVV10 is typically 20 to 30% too narrow, by our tests.", "With spin–orbit coupling a gap in r²SCAN+rVV10 is usually too narrow, so it needn't be nearer the real one than the gap without."], "values": {"electron_mass_mₑ": 0.72, "electron_masses_by_direction_mₑ": {"along b": 0.46, "along [101]": 0.52, "at 2° from [10−1]": 12}, "electron_density_of_states_mass_mₑ": 1.2, "effective_density_of_conduction_states_at_300_K_per_cm3": 3.3e+19, "conduction_bottom_at": "Γ", "distance_to_the_next_conduction_band_eV": 1.0, "hole_mass_mₑ": 0.89, "hole_masses_by_direction_mₑ": {"at 8° from a": 0.39, "along b": 2.3, "at 8° from the normal to the ab plane": 2.8}, "hole_density_of_states_mass_mₑ": 1.8, "effective_density_of_valence_states_at_300_K_per_cm3": 6e+19, "valence_top_at": "Γ", "distance_to_the_next_valence_band_eV": 0.08}, "structure": {"cell": {"a": 7.56, "b": 4.442, "c": 7.856, "beta": 109.07}, "sites": [["Na", "1a", 0, 0, 0], ["Na", "1e", 0.5, 0.5, 0], ["Mg", "1f", 0, 0.5, 0.5], ["Th", "1g", 0.5, 0, 0.5], ["Te", "2m", 0.2319, 0, 0.7261], ["Te", "2n", 0.2477, 0.5, 0.2586]], "relaxed_in": "r²SCAN+rVV10", "starting_structure": "a calculated one from the Alexandria database"}, "ground_state": {"method": "r²SCAN+rVV10", "program": "dft", "energy_above_hull_meV_per_atom": 27, "magnetic_order": "none"}, "run_times": {"this_property": ["r²SCAN+rVV10 single point with band energies, 5 runs (8 atoms, 36 k-points): from 8 s (bands at 72 k-points) to 19 s (bands at 289 k-points) on 16 vCPUs (Intel Xeon), summing to 71 s.", "r²SCAN+rVV10 single point with band energies (8 atoms, 36 k-points, bands at 1 k-point): 11 s on 4 vCPUs (Intel Xeon).", "BoltzTraP2, band interpolation and Boltzmann transport (8 atoms, 6 bands, 584 irreducible k-points): 6 s on 4 vCPUs (Intel Xeon).", "Together these used 20 vCPU-minutes."]}}